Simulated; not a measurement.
{"material": "LaOs₂ on AlGaN₂(0001)", "family": "contacts to nitride semiconductors", "design": {"semiconductor": "AlGaN2", "face": "(0001)", "contact": "LaOs2"}, "name": "LaOs₂ on AlGaN₂(0001)", "semiconductor": "AlGaN2", "semiconductor_face": "(0001)", "contact": "LaOs2", "contact_structure": "relaxed from COD 1537874", "contact_space_group": "Fd-3m", "spin": "none, so any magnetic order is left out", "terminating_element": null, "segregated_element": null, "method": "Periodic cells of alternating semiconductor and contact, each with two interfaces and its own orientation of the contact, which takes the strain. The learned potential PET-MAD chose each cell's endings and arrangement. Our DFT code then relaxed all but the semiconductor's middle in r²SCAN (PAW, 480 eV). A barrier joins r²SCAN's Fermi level to the bulk's HSE06 band edges through the electrostatic potential in that middle, with spin–orbit coupling in the valence edge. It is the named face's, and the interface energy is the mean of that face's and the opposite one's. The interface energy is against the bulk semiconductor and the strained contact, whose strain energy is the learned potential's, at the chemical potentials given, which are in the middle of any range that is left free, and against the pure element for any added atoms. That with no reservoir has each cell at the potentials that favour it least, of those that the two crystals allow with the difference between the two mixed elements held as given. A relaxation has settled once its forces are under 0.12 eV/Å and the next step promises under 0.03 eV, or once they are under 0.35 eV/Å and two steps have gained under 0.03 eV.", "check_against_measurements": {"summary": "This method failed its comparison with measurements on such contacts. Against published electron barriers of 13 contacts on GaN and AlN, it was 1.16 eV off (root mean square), though studies of n-type and p-type layers differ by more than that among themselves. Within one study, the difference between two contacts was 1.00 eV off, which is worse than the 0.42 eV of predicting none. AlGaN₂, BN, most compounds and interface energies are unchecked. That comparison came before the search was made to favour stoichiometric faces, and a rerun of most of its cases was still worse than predicting none. The calculated gaps of GaN and AlN are 3.15 and 5.61 eV, against a measured 3.43 (Liu et al., MRS Proceedings) and 6.02 (Physical Review B 82, 075208, 2010). So these values are this method's, and aren't known to be a real contact's.", "properties": {}}, "notes": ["across this face the ordered alloy is a stack of pure planes, and each face is tried with only three of its four endings, so which parent compound's layer the contact meets, and a surplus of up to a plane, needn't be a preference", "on this polar face the barrier is rough, as the potential's slope in the semiconductor's middle is followed in a straight line to the face", "every interface is clean and at 0 K; the search lets the outer 3 to 4 Å of each crystal mix, which for a reactive metal can take up most or all of the contact, as that may be only 11 Å thick", "the search is short and can miss the lowest arrangement, and the barriers have no image lowering or band bending", "the k-mesh is shifted to leave out the zone's centre, so states at a band's very edge aren't sampled; a negative barrier means that the Fermi level lies in the band, and its size is rough", "VASP supplied the band edges' small steps from the k-mesh to the true extrema, and the spin–orbit shift", "the two mixed elements' chemical potentials differ as the energies of formation of AlN and GaN do, or as nearly as the contact allows", "in choosing the cells, any more or less N than a stoichiometric face has was priced at whichever end of the semiconductor's range of chemical potentials favours it least", "AlGaN₂ is an ordered crystal, which stands for the alloy with equal parts", "the search could add or remove outer atoms, so the element that meets the contact needn't be the one that usually ends this face"], "caution": "Some of these results are doubtful; see the notes after them.", "electron_barrier_eV": 0.85, "hole_barrier_eV": 3.34, "hse06_band_gap_eV": 4.18, "interface_energy_J_per_m2": 0.48, "interface_energy_with_no_reservoir_J_per_m2": 0.92, "values_are": "means over the cells", "cells_without_a_result": 0, "barrier_standard_error_eV": 0.27, "barrier_standard_error_is": "from the 0.27 eV by which such a contact's cells usually scatter", "chemical_potentials_against_the_elements_eV": {"Al": -2.6, "Ga": -0.65, "N": -0.65, "La": -0.05, "Os": -0.02}, "cells": [{"contact_face": "(111)", "contact_strains_percent": [-0.2, -0.2], "area_angstrom2": 25.7, "formula": "Al12Ga12La9N26Os13", "electron_barrier_eV": 0.85, "hole_barrier_eV": 3.34, "interface_energy_J_per_m2": 0.48, "rough_electron_barrier_at_the_opposite_face_eV": 2.01, "k_mesh": [6, 6, 1], "largest_force_eV_per_angstrom": 0.185, "relaxation_settled": true, "thickest_mixed_layer_angstrom": 2.2, "contact_atoms": 22, "contact_atoms_over_3.6_angstrom_from_the_semiconductors": 15, "structure_from_the_learned_potential": {"lattice_angstrom": [[0.0, 5.448, 0.0], [-4.718, -2.724, 0.0], [1.656, 0.645, 40.281]], "species": ["Os", "Os", "Os", "La", "Os", "La", "N", "La", "N", "N", "N", "Ga", "Ga", "Ga", "N", "N", "N", "Al", "Al", "Al", "N", "N", "N", "Ga", "Ga", "Ga", "N", "N", "N", "Al", "Al", "Al", "N", "N", "N", "Ga", "Ga", "Ga", "N", "N", "N", "Al", "Al", "Al", "N", "N", "N", "Ga", "Ga", "Ga", "Al", "Al", "N", "N", "N", "Al", "N", "La", "Os", "La", "Os", "Os", "Os", "La", "Os", "La", "Os", "Os", "Os", "La", "Os", "La"], "cartesian_positions_angstrom": [[-3.647, 2.699, -17.94], [-1.352, 3.808, -17.863], [-3.836, -0.197, -17.846], [-1.446, 1.065, -16.149], [-4.567, 1.134, -15.744], [-3.041, -1.718, -14.955], [-0.674, 2.804, -14.437], [-0.016, 3.589, -12.188], [-0.002, 5.409, -10.59], [-3.186, 0.013, -10.578], [-1.537, 2.748, -10.567], [-3.095, 1.851, -9.852], [-1.627, -0.87, -9.843], [-0.002, 1.742, -9.836], [-3.138, 1.819, -7.902], [-1.58, -0.903, -7.898], [-0.0, 1.805, -7.894], [-1.57, 2.726, -7.316], [-3.15, 0.003, -7.314], [0.001, 5.441, -7.313], [-3.149, 0.002, -5.43], [-0.001, -0.003, -5.429], [-1.572, 2.726, -5.431], [-4.719, -0.909, -4.759], [-1.575, 4.541, -4.758], [-3.145, 1.817, -4.758], [-4.718, -0.908, -2.798], [-1.573, 4.54, -2.798], [-3.145, 1.816, -2.798], [-3.145, 0.0, -2.226], [0.0, 0.0, -2.226], [-1.573, 2.724, -2.226], [-3.145, 0.0, -0.334], [0.0, 0.0, -0.334], [-1.573, 2.724, -0.334], [-4.718, -0.908, 0.334], [-1.573, 4.54, 0.334], [-3.145, 1.816, 0.334], [-4.718, -0.908, 2.3], [-1.573, 4.54, 2.3], [-3.145, 1.816, 2.3], [-3.145, 0.0, 2.872], [0.0, 0.0, 2.872], [-1.573, 2.724, 2.872], [-3.155, -0.006, 4.801], [-0.005, 0.016, 4.778], [-1.56, 2.718, 4.782], [-4.729, -0.914, 5.452], [-1.561, 4.533, 5.393], [-3.149, 1.834, 5.383], [-3.099, 0.047, 7.792], [-0.011, -0.096, 8.065], [-3.156, 1.835, 7.334], [-1.567, -0.917, 7.369], [-4.721, -0.91, 7.562], [-1.662, 2.754, 8.042], [-1.934, 2.857, 9.86], [-4.379, -0.878, 10.542], [-2.753, 1.837, 11.281], [-1.256, 4.587, 11.542], [-1.17, 1.773, 13.312], [-3.708, 3.052, 13.326], [-3.753, 0.406, 13.43], [-1.375, 4.505, 15.017], [-4.466, -0.922, 15.684], [-2.938, 1.752, 16.158], [-5.224, -2.213, 17.876], [-0.638, 3.108, 17.856], [-2.815, -1.036, 17.873], [-2.945, 1.72, 19.567], [-1.335, 4.494, 20.08], [-4.502, -0.993, 20.693]]}, "structure_relaxed_in_r2scan": {"lattice_angstrom": [[0.0, 5.448, 0.0], [-4.718, -2.724, 0.0], [1.701, 1.126, 40.227]], "species": ["Os", "Os", "Os", "La", "Os", "La", "N", "La", "N", "N", "N", "Ga", "Ga", "Ga", "N", "N", "N", "Al", "Al", "Al", "N", "N", "N", "Ga", "Ga", "Ga", "N", "N", "N", "Al", "Al", "Al", "N", "N", "N", "Ga", "Ga", "Ga", "N", "N", "N", "Al", "Al", "Al", "N", "N", "N", "Ga", "Ga", "Ga", "Al", "Al", "N", "N", "N", "Al", "N", "La", "Os", "La", "Os", "Os", "Os", "La", "Os", "La", "Os", "Os", "Os", "La", "Os", "La"], "cartesian_positions_angstrom": [[-3.79, 2.464, -18.03], [-1.42, 3.645, -17.888], [-3.949, -0.334, -17.886], [-1.496, 0.977, -16.207], [-4.58, 1.115, -15.765], [-3.064, -1.738, -15.101], [-0.589, 2.758, -14.452], [-0.018, 3.594, -12.21], [-0.0, 5.411, -10.544], [-3.18, 0.014, -10.551], [-1.538, 2.746, -10.536], [-3.096, 1.846, -9.851], [-1.625, -0.872, -9.842], [0.0, 1.748, -9.837], [-3.141, 1.819, -7.881], [-1.578, -0.905, -7.877], [0.001, 1.811, -7.875], [-1.571, 2.725, -7.319], [-3.147, 0.003, -7.316], [0.0, 5.445, -7.317], [-3.149, 0.002, -5.418], [0.0, -0.004, -5.418], [-1.57, 2.726, -5.419], [-4.718, -0.91, -4.765], [-1.575, 4.541, -4.765], [-3.143, 1.818, -4.764], [-4.718, -0.908, -2.798], [-1.573, 4.54, -2.798], [-3.145, 1.816, -2.798], [-3.145, 0.0, -2.226], [0.0, 0.0, -2.226], [-1.573, 2.724, -2.226], [-3.145, 0.0, -0.334], [0.0, 0.0, -0.334], [-1.573, 2.724, -0.334], [-4.718, -0.908, 0.334], [-1.573, 4.54, 0.334], [-3.145, 1.816, 0.334], [-4.718, -0.908, 2.3], [-1.573, 4.54, 2.3], [-3.145, 1.816, 2.3], [-3.145, 0.0, 2.872], [0.0, 0.0, 2.872], [-1.573, 2.724, 2.872], [-3.164, -0.015, 4.767], [-0.008, 0.016, 4.769], [-1.55, 2.719, 4.774], [-4.716, -0.913, 5.49], [-1.578, 4.543, 5.413], [-3.147, 1.814, 5.376], [-3.09, 0.083, 8.007], [0.01, -0.107, 7.989], [-3.157, 1.815, 7.292], [-1.585, -0.898, 7.367], [-4.723, -0.912, 7.572], [-1.683, 2.761, 7.988], [-2.105, 2.813, 9.788], [-4.631, -0.931, 10.539], [-3.088, 1.707, 11.04], [-1.516, 4.571, 11.488], [-1.552, 1.809, 13.242], [-3.806, 3.009, 13.18], [-4.011, 0.254, 13.383], [-1.513, 4.56, 14.947], [-4.638, -0.918, 15.587], [-3.082, 1.828, 16.075], [-5.379, -2.108, 17.749], [-0.739, 3.297, 17.776], [-2.924, -0.862, 17.794], [-3.062, 1.934, 19.43], [-1.444, 4.747, 20.114], [-4.583, -0.714, 20.574]]}}], "notes_on_the_results": {"notes": ["in its cell the two crystals have mixed, so the interface isn't abrupt: the barrier there is that of the mixed layer found, and not of the contact's own crystal and face, and the interface energy includes the heat of that reaction, as far as this thin cell and short search let it go", "the search could add or remove atoms at the chemical potentials given, as if from a reservoir, and the interface energy includes what that gained; had the two crystals been their only source, with pure elements left over or the alloy's proportions shifted, the same cells would give 0.92 J/m², or less if those elements reacted in turn"]}, "run_times": ["structure search with the learned potential PET-MAD (72 atoms): 309 s on 16 vCPUs (Intel Xeon).", "r²SCAN relaxation in our DFT code (72 atoms): 321 s on 16 vCPUs (AMD EPYC).", "r²SCAN single point in our DFT code (72 atoms): 118 s on 16 vCPUs (AMD EPYC)."]}